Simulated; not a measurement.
{"molecule": "GaMe2(PH3)", "what": "The cross section and rate for the ionisation of dimethyl(phosphine)gallium by electrons, with its polarisability, in the gas", "formula": "C2H9GaP", "ligands": {"Me": "methyl", "PH3": "phosphine"}, "about": "Each species is calculated as one molecule in vacuum, in its lowest form found. Molecules are chosen to fill series, and some have never been made.", "series": ["The ions of MMe2(PH3), in the gas", "The ions of Ga(PH3)X2, in the gas", "The ions of GaMe2L (L neutral), in the gas", "The ions of GaMeₙ(PH3), in the gas"], "method": {"structure": "The lowest form found of the neutral, a doublet, from starts that the learned potential OrbMol-v2 proposed. It was relaxed in ωB97X-D3(BJ), in PySCF.", "cross_section": "The binary-encounter-Bethe (BEB) model of Kim and Rudd (Phys. Rev. A 50, 3954), a formula with no fitted constant, on the binding and kinetic energies of Hartree–Fock orbitals from PySCF 2.15.1. Those are in def2-TZVP. The level with the largest share (99%) of the orbital that ωB97X-D3(BJ)'s ion lacks is moved to ωB97M-V's vertical ionisation energy, as is any that lies above that, and the others keep Hartree–Fock's energies, which are often too deep. The rates depend strongly on those levels, so they're rougher than the peak. It's the total over all the ions that a collision gives, but leaves out excitation followed by autoionisation. Orbitals of like energies are listed together. Atoms beyond Ne have that basis uncontracted, and SBKJC core potentials, after Huo and Kim (Chem. Phys. Lett. 319, 576). Ionisation from those cores is left out.", "on_G₀W₀'s_levels": "The same sum, on ωB97X-D3(BJ)'s orbitals in that basis, with their binding energies from PySCF's G₀W₀ (density-fitted, by analytic continuation), and with no level moved. Each estimates a band of the photoelectron spectrum, without spin–orbit coupling, though beyond about 20 eV a real band often breaks up into satellites. Levels that DFT puts deeper than 40 eV only keep DFT's energies, and are marked so. A level's make-up is Löwdin's, in the free atoms' orbitals. Each spin has levels of its own, which only roughly stand for the ion's multiplets.", "dipole_and_polarisability": "ωB97M-V without its VV10 term, in PySCF, with all electrons in x2c-TZVPPall and diffuse functions. The polarisability is the electronic part alone, from the dipole in small static fields."}, "checks_against_measurements": ["On 13 measured peak cross sections of main-group molecules (etchants, CO2 and halides of Si, Ga, Ge and Sn), BEB on Hartree–Fock's levels is off by a mean of 1.54 Å² (20.6%), and it misses the limits that were set beforehand (20% in values, 50% in their differences, and 85% of those with the right sign). Its mean signed error is -9.8%, and its largest is 3.71 Å². Its differences between related molecules are 38% off, and 10 of the 11 that are clearly not zero have the right sign. On those 13, BEB on G₀W₀'s levels is off by 22.7%, and misses the limits too. On 7 more (alcohols, oxides of nitrogen and C2H2), which are too few to judge, the two are off by 12.5% and 20.6%, or 16.1% and 19.5% with a rough value for SiMe4.", "The rates, and the cross sections away from the peak, aren't checked.", "On 240 measured photoelectron bands up to 20 eV, of 50 small closed-shell molecules with no metal (matched in order), G₀W₀ is off by a mean of 0.24 eV (1.6%) and at most 1.0 eV, which passes the limit of 3% that was set beforehand. On 58 measured first bands of closed shells, many with heavy atoms, G₀W₀ is off by a mean of 0.15 eV (1.3%) and at most 0.5 eV, which passes the limit of 3% that was set beforehand. Radicals' aren't checked.", "On 16 measured polarisabilities (of hydrides, halides, three metallocenes and OsO4), ωB97M-V is off by a mean of 0.31 Å³ (3.6%), which passes the limit of 6% that was set beforehand, as do its trends. It had no case like this one, so this counts as unchecked."], "vertical_ionisation_energy_eV": {"ωB97M-V": 6.05, "PBE0-D3(BJ)": 6.1, "r²SCAN-D4": 6.2, "B2GP-PLYP-D3(BJ)": 6.03, "CCSD(T)": 6.08}, "Hartree–Fock_orbitals_[binding_eV,kinetic_eV,electrons]": [[6.5, 20.2, 1, "moved to the ionisation energy"], [9.8, 33.0, 1], [10.2, 33.2, 1], [10.9, 26.0, 1], [11.2, 25.6, 1], [14.0, 25.5, 5], [14.3, 24.9, 3], [14.6, 20.8, 1], [15.0, 18.9, 1], [15.5, 16.8, 3], [15.7, 16.8, 1], [24.1, 37.8, 2], [24.4, 23.2, 3], [24.8, 23.8, 1], [30.6, 349.2, 10], [121.8, 166.8, 6], [177.8, 88.6, 2], [304.3, 435.9, 4]], "BEB_cross_section_Å²": {"8 eV": 0.574, "10 eV": 1.1, "12 eV": 1.85, "15 eV": 3.21, "20 eV": 6.58, "30 eV": 10.9, "50 eV": 14.1, "70 eV": 14.5, "100 eV": 13.8, "200 eV": 10.7, "500 eV": 6.27, "1000 eV": 3.84}, "its_peak": {"eV": 66, "Å²": 14.5}, "BEB_rate_coefficient_for_Maxwellian_electrons_m³_per_s": {"kT = 2 eV": {"value": 1.4e-15, "with_the_methods'_highest_and_lowest_ionisation_energies": [1.3e-15, 1.5e-15]}, "kT = 3 eV": {"value": 6.4e-15, "with_the_methods'_highest_and_lowest_ionisation_energies": [6e-15, 6.5e-15]}, "kT = 5 eV": {"value": 2.8e-14, "with_the_methods'_highest_and_lowest_ionisation_energies": [2.7e-14, 2.8e-14]}, "kT = 10 eV": {"value": 1.2e-13, "with_the_methods'_highest_and_lowest_ionisation_energies": [1.2e-13, 1.2e-13]}}, "on_G₀W₀'s_levels": {"G₀W₀_levels_[binding_eV,kinetic_eV,electrons,make-up]": [[6.1, 22.3, 1, "53% Ga 4p"], [9.2, 35.2, 1, "72% C 2p"], [9.6, 35.6, 1, "73% C 2p"], [10.4, 27.5, 1, "38% P 3p, 29% C 2p"], [10.6, 27.5, 1, "39% P 3p, 28% C 2p"], [13.3, 26.8, 5, "57% C 2p, 38% H 1s"], [13.5, 25.7, 3, "57% C 2p, 36% H 1s"], [13.6, 20.2, 1, "30% C 2p, 27% P 3p"], [14.0, 19.1, 1, "32% P 3p, 28% H 1s"], [14.4, 17.4, 2, "43% P 3p, 38% H 1s"], [14.7, 16.9, 2, "50% H 1s, 46% P 3p"], [21.3, 48.6, 4, "46% C 2s, 37% H 1s"], [21.8, 16.8, 2, "50% P 3s, 35% H 1s"], [24.7, 344.9, 10, "97% Ga 3d"], [104.0, 165.7, 6, "100% Ga 3p", "DFT's"], [154.8, 87.9, 2, "99% Ga 3s", "DFT's"], [278.6, 435.5, 4, "99% C 1s", "DFT's"]], "BEB_cross_section_Å²": {"8 eV": 0.497, "10 eV": 1.06, "12 eV": 1.91, "15 eV": 3.69, "20 eV": 7.39, "30 eV": 12.2, "50 eV": 15.5, "70 eV": 15.8, "100 eV": 15.0, "200 eV": 11.7, "500 eV": 6.88, "1000 eV": 4.23}, "its_peak": {"eV": 65, "Å²": 15.9}, "BEB_rate_coefficient_for_Maxwellian_electrons_m³_per_s": {"kT = 2 eV": 1.4e-15, "kT = 3 eV": 6.7e-15, "kT = 5 eV": 3.1e-14, "kT = 10 eV": 1.3e-13}, "agreement": "Its first level, at 6.15 eV, is 2% above ωB97M-V's vertical ionisation energy. Its peak is 10% above that on Hartree–Fock's levels, and its rate at kT = 3 eV is 4% above theirs."}, "in_ωB97M-V": {"dipole_moment_D": 2.75, "mean_polarisability_Å³": 15.6}, "atoms_in_ωB97X-D3(BJ)_Å": "Ga 0.000 0.000 0.000; C 0.978 -1.678 0.452; H 1.124 -2.331 -0.423; H 0.407 -2.250 1.201; H 1.966 -1.453 0.888; C 0.019 1.550 1.254; H -0.314 2.484 0.776; H -0.658 1.350 2.101; H 1.029 1.710 1.667; P 1.213 0.857 -2.013; H 1.121 -0.053 -3.085; H 2.538 1.312 -2.268; H 0.530 1.945 -2.594", "run_times": ["ωB97X-D3(BJ) relaxations of a neutral species, with its vibrations, and its single points in four functionals and with spin–orbit coupling, and its ions at that structure, its Hartree–Fock orbitals and its dipole in small fields, in PySCF (13 atoms): 912 s on 4 vCPUs (AMD EPYC).", "ωB97X-D3(BJ) single points of a neutral and its cation, with the neutral's Hartree–Fock orbitals and G0W0 levels, in PySCF (13 atoms): 125 s on 4 vCPUs (AMD EPYC)."]}